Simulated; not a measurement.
{"formula": "Mg3Mn2O8", "space_group": "Cmce", "property": "infrared spectrum", "method": {"name": "r²SCAN+U (U = 1.7 eV on Mn), from the harmonic vibrations at Γ and the Born charges, with those charges from Berry phases, and with the electronic permittivity in HSE06", "program": "dft", "known_error": "In our tests of r²SCAN on 200 measured infrared and Raman lines of 41 crystals, half of the frequencies were within 1.6% and nine in ten within 7%, soft ones worst, but no intensity was compared with a measurement; none of those tests was on a magnet."}, "notes": ["In our tests HSE06's electronic permittivity was 5% below the measured one in MnO, and 7 to 25% below PBEsol+U's in four oxides.", "By symmetry, the optical modes are 10Ag + 8B1g + 7B2g + 11B3g, seen in Raman spectra alone; 12B1u + 11B2u + 8B3u, seen in infrared spectra alone; and 8Au, seen in neither.", "Only a few kinds of bond are examined in naming a mode's motion, so it may also stretch others.", "The lines are at their harmonic, transverse frequencies. Stability away from Γ wasn't calculated. Intensities are areas, averaged over directions and for a mole of the formula as it's written. A relative one has the largest as 100, and is null where symmetry forbids the line. Brackets give the direction of the field that is absorbed. Only the main shares of the kinetic energy are given.", "The remaining notes are on the crystal's structure and ground state.", "In our tests on oxides, the gap in r²SCAN with a U missed measured ones by 0.5 eV on average, and was about as often too wide as too narrow.", "r²SCAN+U can choose the wrong magnetic order, or give one to a crystal that really has none."], "values": {"infrared_active_lines": 31, "strongest_line_cm-1": 789, "its_intensity_km_per_mol": 1543, "total_intensity_km_per_mol": 9814, "highest_polar_longitudinal_frequency_cm-1": 916, "lines": [{"frequency_cm-1": 133, "symmetry": "Ag", "relative_intensity": null, "raman_active": true, "kinetic_energy": "Mn 40%, O 33%, Mg 27%"}, {"frequency_cm-1": 151, "symmetry": "B1g", "relative_intensity": null, "raman_active": true, "kinetic_energy": "Mn 52%, O 42%", "motion": "shifts MnO₄ groups"}, {"frequency_cm-1": 158, "symmetry": "B2g", "relative_intensity": null, "raman_active": true, "kinetic_energy": "Mn 54%, O 37%", "motion": "shifts MnO₄ groups"}, {"frequency_cm-1": 159, "symmetry": "Au", "relative_intensity": null, "raman_active": false, "kinetic_energy": "Mn 54%, O 32%", "motion": "shifts MnO₄ groups"}, {"frequency_cm-1": 160, "symmetry": "B1u (∥ c)", "relative_intensity": 0, "raman_active": false, "kinetic_energy": "Mg 53%, O 43%"}, {"frequency_cm-1": 176, "symmetry": "B3u (∥ a)", "relative_intensity": 1, "raman_active": false, "kinetic_energy": "Mg 71%, O 29%"}, {"frequency_cm-1": 178, "symmetry": "B1g", "relative_intensity": null, "raman_active": true, "kinetic_energy": "Mg 52%, O 41%"}, {"frequency_cm-1": 182, "symmetry": "B2u (∥ b)", "relative_intensity": 0, "raman_active": false, "kinetic_energy": "O 59%, Mg 22%, Mn 19%"}, {"frequency_cm-1": 198, "symmetry": "B2u (∥ b)", "relative_intensity": 4, "raman_active": false, "kinetic_energy": "Mn 40%, O 32%, Mg 28%"}, {"frequency_cm-1": 199, "symmetry": "B1u (∥ c)", "relative_intensity": 0, "raman_active": false, "kinetic_energy": "Mn 47%, O 34%, Mg 19%", "motion": "shifts MnO₄ groups"}, {"frequency_cm-1": 200, "symmetry": "Ag", "relative_intensity": null, "raman_active": true, "kinetic_energy": "Mn 57%, O 40%", "motion": "shifts MnO₄ groups"}, {"frequency_cm-1": 200, "symmetry": "Au", "relative_intensity": null, "raman_active": false, "kinetic_energy": "Mg 74%, O 25%"}, {"frequency_cm-1": 206, "symmetry": "B3g", "relative_intensity": null, "raman_active": true, "kinetic_energy": "Mn 56%, O 35%", "motion": "shifts MnO₄ groups"}, {"frequency_cm-1": 209, "symmetry": "B1g", "relative_intensity": null, "raman_active": true, "kinetic_energy": "Mg 56%, O 41%"}, {"frequency_cm-1": 213, "symmetry": "B2g", "relative_intensity": null, "raman_active": true, "kinetic_energy": "O 65%, Mg 34%"}, {"frequency_cm-1": 227, "symmetry": "B3g", "relative_intensity": null, "raman_active": true, "kinetic_energy": "Mn 69%, O 27%", "motion": "shifts MnO₄ groups"}, {"frequency_cm-1": 238, "symmetry": "B3g", "relative_intensity": null, "raman_active": true, "kinetic_energy": "O 84%", "motion": "turns MnO₄ groups"}, {"frequency_cm-1": 247, "symmetry": "B1u (∥ c)", "relative_intensity": 12, "raman_active": false, "kinetic_energy": "O 70%, Mg 29%"}, {"frequency_cm-1": 250, "symmetry": "B3u (∥ a)", "relative_intensity": 0, "raman_active": false, "kinetic_energy": "Mg 45%, O 30%, Mn 25%"}, {"frequency_cm-1": 262, "symmetry": "B1u (∥ c)", "relative_intensity": 1, "raman_active": false, "kinetic_energy": "O 49%, Mn 36%", "motion": "bends MnO₄ groups"}, {"frequency_cm-1": 265, "symmetry": "Ag", "relative_intensity": null, "raman_active": true, "kinetic_energy": "O 75%, Mn 23%"}, {"frequency_cm-1": 276, "symmetry": "B2u (∥ b)", "relative_intensity": 8, "raman_active": false, "kinetic_energy": "O 58%, Mn 25%, Mg 18%", "motion": "bends MnO₄ groups"}, {"frequency_cm-1": 278, "symmetry": "B3u (∥ a)", "relative_intensity": 52, "raman_active": false, "kinetic_energy": "O 50%, Mg 49%"}, {"frequency_cm-1": 282, "symmetry": "Au", "relative_intensity": null, "raman_active": false, "kinetic_energy": "O 63%, Mg 36%"}, {"frequency_cm-1": 288, "symmetry": "B1g", "relative_intensity": null, "raman_active": true, "kinetic_energy": "O 91%", "motion": "turns MnO₄ groups"}, {"frequency_cm-1": 290, "symmetry": "B2g", "relative_intensity": null, "raman_active": true, "kinetic_energy": "O 98%", "motion": "turns MnO₄ groups"}, {"frequency_cm-1": 294, "symmetry": "B3g", "relative_intensity": null, "raman_active": true, "kinetic_energy": "Mg 62%, O 29%"}, {"frequency_cm-1": 295, "symmetry": "B2u (∥ b)", "relative_intensity": 42, "raman_active": false, "kinetic_energy": "Mg 67%, O 30%", "motion": "stretches Mg–O"}, {"frequency_cm-1": 310, "symmetry": "B2g", "relative_intensity": null, "raman_active": true, "kinetic_energy": "Mg 46%, O 45%"}, {"frequency_cm-1": 326, "symmetry": "B1u (∥ c)", "relative_intensity": 1, "raman_active": false, "kinetic_energy": "O 62%, Mg 23%", "motion": "bends MnO₄ groups"}, {"frequency_cm-1": 327, "symmetry": "B3u (∥ a)", "relative_intensity": 8, "raman_active": false, "kinetic_energy": "O 57%, Mg 38%", "motion": "stretches Mg–O"}, {"frequency_cm-1": 328, "symmetry": "B2u (∥ b)", "relative_intensity": 3, "raman_active": false, "kinetic_energy": "O 51%, Mg 38%"}, {"frequency_cm-1": 328, "symmetry": "B1g", "relative_intensity": null, "raman_active": true, "kinetic_energy": "O 88%", "motion": "bends MnO₄ groups"}, {"frequency_cm-1": 334, "symmetry": "Ag", "relative_intensity": null, "raman_active": true, "kinetic_energy": "O 87%", "motion": "bends MnO₄ groups"}, {"frequency_cm-1": 337, "symmetry": "Au", "relative_intensity": null, "raman_active": false, "kinetic_energy": "O 47%, Mg 40%", "motion": "stretches Mg–O"}, {"frequency_cm-1": 351, "symmetry": "B1u (∥ c)", "relative_intensity": 60, "raman_active": false, "kinetic_energy": "Mg 74%, O 20%", "motion": "stretches Mg–O"}, {"frequency_cm-1": 356, "symmetry": "Ag", "relative_intensity": null, "raman_active": true, "kinetic_energy": "O 47%, Mg 43%", "motion": "stretches Mg–O"}, {"frequency_cm-1": 359, "symmetry": "B3u (∥ a)", "relative_intensity": 14, "raman_active": false, "kinetic_energy": "O 75%, Mg 23%", "motion": "stretches Mg–O"}, {"frequency_cm-1": 370, "symmetry": "Au", "relative_intensity": null, "raman_active": false, "kinetic_energy": "O 76%, Mg 24%", "motion": "turns MnO₄ groups"}, {"frequency_cm-1": 378, "symmetry": "B1g", "relative_intensity": null, "raman_active": true, "kinetic_energy": "O 60%, Mg 34%", "motion": "stretches Mg–O"}, {"frequency_cm-1": 379, "symmetry": "B2u (∥ b)", "relative_intensity": 49, "raman_active": false, "kinetic_energy": "Mg 59%, O 36%", "motion": "stretches Mg–O"}, {"frequency_cm-1": 386, "symmetry": "B3g", "relative_intensity": null, "raman_active": true, "kinetic_energy": "O 89%", "motion": "bends MnO₄ groups"}, {"frequency_cm-1": 391, "symmetry": "B3g", "relative_intensity": null, "raman_active": true, "kinetic_energy": "O 77%, Mg 22%", "motion": "stretches Mg–O"}, {"frequency_cm-1": 394, "symmetry": "B3u (∥ a)", "relative_intensity": 5, "raman_active": false, "kinetic_energy": "O 83%, Mg 17%", "motion": "stretches Mg–O"}, {"frequency_cm-1": 406, "symmetry": "B1u (∥ c)", "relative_intensity": 14, "raman_active": false, "kinetic_energy": "Mg 56%, O 44%", "motion": "stretches Mg–O"}, {"frequency_cm-1": 407, "symmetry": "B2u (∥ b)", "relative_intensity": 0, "raman_active": false, "kinetic_energy": "O 92%", "motion": "bends MnO₄ groups"}, {"frequency_cm-1": 416, "symmetry": "Ag", "relative_intensity": null, "raman_active": true, "kinetic_energy": "O 82%", "motion": "bends MnO₄ groups"}, {"frequency_cm-1": 433, "symmetry": "B3g", "relative_intensity": null, "raman_active": true, "kinetic_energy": "Mg 75%, O 20%", "motion": "stretches Mg–O"}, {"frequency_cm-1": 433, "symmetry": "Au", "relative_intensity": null, "raman_active": false, "kinetic_energy": "O 99%", "motion": "bends MnO₄ groups"}, {"frequency_cm-1": 434, "symmetry": "B1u (∥ c)", "relative_intensity": 0, "raman_active": false, "kinetic_energy": "Mg 70%, O 29%", "motion": "stretches Mg–O"}, {"frequency_cm-1": 444, "symmetry": "B2g", "relative_intensity": null, "raman_active": true, "kinetic_energy": "O 94%", "motion": "bends MnO₄ groups"}, {"frequency_cm-1": 445, "symmetry": "B3g", "relative_intensity": null, "raman_active": true, "kinetic_energy": "O 92%", "motion": "bends MnO₄ groups"}, {"frequency_cm-1": 461, "symmetry": "Ag", "relative_intensity": null, "raman_active": true, "kinetic_energy": "O 94%", "motion": "bends MnO₄ groups"}, {"frequency_cm-1": 472, "symmetry": "B1g", "relative_intensity": null, "raman_active": true, "kinetic_energy": "O 66%, Mg 34%", "motion": "stretches Mg–O"}, {"frequency_cm-1": 474, "symmetry": "B3u (∥ a)", "relative_intensity": 24, "raman_active": false, "kinetic_energy": "O 64%, Mg 34%", "motion": "stretches Mg–O"}, {"frequency_cm-1": 488, "symmetry": "B2u (∥ b)", "relative_intensity": 0, "raman_active": false, "kinetic_energy": "O 55%, Mg 42%", "motion": "stretches Mg–O"}, {"frequency_cm-1": 496, "symmetry": "B2g", "relative_intensity": null, "raman_active": true, "kinetic_energy": "O 89%", "motion": "bends MnO₄ groups"}, {"frequency_cm-1": 497, "symmetry": "B1u (∥ c)", "relative_intensity": 1, "raman_active": false, "kinetic_energy": "O 65%, Mg 33%", "motion": "stretches Mg–O"}, {"frequency_cm-1": 498, "symmetry": "Au", "relative_intensity": null, "raman_active": false, "kinetic_energy": "O 88%", "motion": "bends MnO₄ groups"}, {"frequency_cm-1": 656, "symmetry": "Ag", "relative_intensity": null, "raman_active": true, "kinetic_energy": "O 72%, Mn 27%", "motion": "stretches Mn–O antisymmetrically"}, {"frequency_cm-1": 660, "symmetry": "B1u (∥ c)", "relative_intensity": 72, "raman_active": false, "kinetic_energy": "O 73%, Mn 24%", "motion": "stretches Mn–O antisymmetrically"}, {"frequency_cm-1": 670, "symmetry": "B2u (∥ b)", "relative_intensity": 74, "raman_active": false, "kinetic_energy": "O 75%, Mn 23%", "motion": "stretches Mn–O antisymmetrically"}, {"frequency_cm-1": 706, "symmetry": "B3g", "relative_intensity": null, "raman_active": true, "kinetic_energy": "O 83%", "motion": "stretches Mn–O"}, {"frequency_cm-1": 769, "symmetry": "B1g", "relative_intensity": null, "raman_active": true, "kinetic_energy": "O 71%, Mn 28%", "motion": "stretches Mn–O antisymmetrically"}, {"frequency_cm-1": 778, "symmetry": "B2g", "relative_intensity": null, "raman_active": true, "kinetic_energy": "O 71%, Mn 29%", "motion": "stretches Mn–O antisymmetrically"}, {"frequency_cm-1": 789, "symmetry": "Ag", "relative_intensity": null, "raman_active": true, "kinetic_energy": "O 74%, Mn 26%", "motion": "stretches Mn–O antisymmetrically"}, {"frequency_cm-1": 789, "symmetry": "B3u (∥ a)", "relative_intensity": 100, "raman_active": false, "kinetic_energy": "O 71%, Mn 28%", "motion": "stretches Mn–O antisymmetrically"}, {"frequency_cm-1": 797, "symmetry": "Au", "relative_intensity": null, "raman_active": false, "kinetic_energy": "O 70%, Mn 29%", "motion": "stretches Mn–O antisymmetrically"}, {"frequency_cm-1": 811, "symmetry": "B1u (∥ c)", "relative_intensity": 47, "raman_active": false, "kinetic_energy": "O 77%, Mn 22%", "motion": "stretches Mn–O antisymmetrically"}, {"frequency_cm-1": 827, "symmetry": "B1u (∥ c)", "relative_intensity": 0, "raman_active": false, "kinetic_energy": "O 93%", "motion": "stretches Mn–O"}, {"frequency_cm-1": 827, "symmetry": "B3g", "relative_intensity": null, "raman_active": true, "kinetic_energy": "O 72%, Mn 27%", "motion": "stretches Mn–O antisymmetrically"}, {"frequency_cm-1": 833, "symmetry": "B2u (∥ b)", "relative_intensity": 21, "raman_active": false, "kinetic_energy": "O 93%", "motion": "stretches Mn–O"}, {"frequency_cm-1": 844, "symmetry": "B3g", "relative_intensity": null, "raman_active": true, "kinetic_energy": "O 92%", "motion": "stretches Mn–O"}, {"frequency_cm-1": 845, "symmetry": "Ag", "relative_intensity": null, "raman_active": true, "kinetic_energy": "O 95%", "motion": "stretches Mn–O"}, {"frequency_cm-1": 868, "symmetry": "B2u (∥ b)", "relative_intensity": 19, "raman_active": false, "kinetic_energy": "O 76%, Mn 23%", "motion": "stretches Mn–O antisymmetrically"}]}, "structure": {"cell": {"a": 6.03, "b": 11.301, "c": 8.221}, "sites": [["Mg", "4a", 0, 0, 0], ["Mg", "8e", 0.25, 0.1367, 0.25], ["Mn", "8f", 0, 0.12, 0.6202], ["O", "8f", 0, 0.0039, 0.2472], ["O", "8f", 0, 0.2467, 0.7281], ["O", "16g", 0.2278, 0.1187, 0.5029]], "relaxed_in": "r²SCAN+U (U = 1.7 eV on Mn)", "starting_structure": "a guess, made by putting other elements into another crystal's structure, and relaxing or resizing it with learned potentials"}, "ground_state": {"method": "r²SCAN+U", "program": "dft", "energy_above_hull_meV_per_atom": 205, "magnetic_order": "antiferromagnetic"}, "notes_on_the_results": {"notes": ["The Born charges, as means over directions and each element's atoms, are 2.58 for Mg, 3.30 for Mn and −1.79 for O. A line's dipole needn't follow from the mean Born charges, since their principal values run from 1.50 to 3.45 for Mg and from −3.38 to −0.96 for O."]}, "run_times": {"this_property": ["r²SCAN+U finite-difference Γ-point phonons with their ground state (52 atoms, 54 k-points, spin-polarised): 38 min on 16 vCPUs (Intel Xeon).", "r²SCAN+U single point with Berry-phase polarisation, 24 runs (52 atoms, 120 k-points, spin-polarised): 56 s to 8.0 min each on 16 vCPUs (Intel Xeon), summing to 2.0 h.", "HSE06 single point (52 atoms, 18 k-points, spin-polarised): 26 min on 16 vCPUs (Intel Xeon).", "HSE06 DFPT permittivity and Born charges with their ground state (52 atoms, 18 k-points, further k-points of its own for the field's response, spin-polarised): 24 min on 32 vCPUs (Intel Xeon).", "Together these used 61 vCPU-hours."]}}